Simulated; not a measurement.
{"formula": "RbNbO3", "space_group": "P4mm", "property": "point defect", "of": {"defect": "N on O's site", "site": ["O", "2c", 0.5, 0, 0.5974]}, "method": {"name": "HSE06 supercell at one k-point, with the atoms held where r²SCAN left them after a search in PBEsol, and corrected for its size", "program": "VASP 6.6.1, with our DFT code for the band gap and the permittivities, and pydefect 0.10.1 for the correction"}, "notes": ["VASP then ran HSE06 on six of the defect's structures and on the perfect cell, with the atoms held. Those are the states that were stable in r²SCAN or might become so, and the hybrid hasn't tested any other charge. The valence-band top is the perfect cell's highest level, moved by r²SCAN's step from its k-point to the true top, and the gap of 3.1 eV is HSE06's by our DFT code.", "Only the nearest neighbours are listed, so longer bonds may be left out.", "In such a compound of Nb, HSE06's gap may be too wide as well as too narrow, and the levels' depths err with it.", "The remaining notes are on the crystal's structure and ground state.", "The measured crystal that matches it was made under high pressure, and may be only metastable at normal pressure.", "A real form can lie above another if it is made at high pressure or temperature. DFT can also misrank two forms, as r²SCAN puts rutile above anatase, and hcp Co above bcc.", "The gap in r²SCAN is typically 20 to 30% too narrow, by our tests."], "caution": "Some of these results are doubtful; see the notes after them.", "structure": {"cell": {"a": 3.837, "c": 5.506}, "sites": [["Rb", "1a", 0, 0, 0], ["Nb", "1b", 0.5, 0.5, 0.5083], ["O", "1b", 0.5, 0.5, 0.1854], ["O", "2c", 0.5, 0, 0.5974]], "relaxed_in": "r²SCAN", "starting_structure": "a measured one from the Crystallography Open Database"}, "values": {"host_band_gap_eV": 3.06, "stable_charges": null, "transition_levels": [{"charges": "+2/0", "above_valence_band_eV": null, "below_conduction_band_eV": null}, {"charges": "0/-1", "above_valence_band_eV": 1.52, "below_conduction_band_eV": 1.54}]}, "ground_state": {"method": "r²SCAN", "program": "our DFT code", "energy_above_hull_meV_per_atom": 19, "magnetic_order": "none"}, "notes_on_the_results": {"notes": ["Charges from +3 to −1 were calculated, in a supercell of 50 atoms whose images lie 10.2 Å apart. There, at one mean-value k-point, away from Γ, VASP relaxed 17 defect structures with PBEsol, and then, with r²SCAN, the best at each charge that the defect held. A relaxation stops, often at its first step in the second functional, once it is predicted to gain under 4 meV more in the first or 8 meV in the second, and that gain is counted. One that runs out of steps may have up to 50 meV left. The size correction (after Kumagai and Oba) uses a static permittivity of 6 to 42 by axis. Of two sites it is on the one that is lowest at a charge of −1, by 0.15 eV in PBEsol. Its other charges were started only there, and on another site its levels may differ.", "The study in r²SCAN has these doubts. The closed shell at a charge of +1 came out unstable beside a stable open one, from whose structure it wasn't started. So a lower form or spin of it may have been missed, and its energy and levels aren't settled. That charge may be the lowest in mid-gap, so the energy there isn't settled. The hybrid ran only on its structures, so a level beside a charge of +1 isn't settled here either.", "As the Fermi level rises through the gap, the defect's charge seems to go from +2 to 0, then −1. (+2/0) isn't settled, and came out 1.29 eV above the valence-band top and 1.78 eV below the conduction-band bottom. It takes more than one electron at once (negative U), and there the charge +1 lies 0.31 eV higher. (0/−1) lies 1.52 eV above the valence-band top and 1.54 eV below the conduction-band bottom.", "Counting from the valence-band top, the study from r²SCAN's energies, in the same gap, has (+2/0) at 1.10 eV; (0/−1) at 1.52 eV. Not all of that study's levels are settled.", "At a charge of −1, it has 2 Nb at 1.93 Å, where O had 2 Nb at 1.98 Å. At a charge of 0, with one unpaired electron and 62% of the atoms' spin on one N, it has 2 Nb at 2.05 Å and 2 Rb at 2.95 Å, where O had 2 Nb at 1.98 Å and 2 Rb at 2.93 Å. At a charge of +2, with one unpaired electron and 87% of the atoms' spin on one N and one O, it has 1 O at 1.36 Å and 1 Nb at 2.07 Å, where O had 2 Nb at 1.98 Å (of which 1 Nb is now 2.29 Å away), and lies 0.4 Å off the site, and one O atom has moved 1.1 Å towards the defect's site.", "At a charge of +3, HSE06 leaves a force of 2.0 eV/Å, net of any in the perfect cell, on an atom of a localised state that misses being stable by 0.13 eV, so that state might gain up to some tenths of an eV by relaxing.", "The remaining notes are on the crystal's structure and ground state.", "The crystal's relaxation moved far from the starting structure.", "Its volume ends 17% larger and its cell's c ends 28% longer than in the measured structure from which it began, which is beyond the usual error.", "The crystal lies 19 meV per atom above another structure of this formula, a measured one (COD 1530739) in space group P-1."], "on_the_method": {"known_error": "Only two deep acceptors' levels were checked, which were 0.06 and 0.13 eV deeper than measured."}}, "run_times": {"this_property": ["Our DFT code, r²SCAN single point (5 atoms, 100 k-points): 6 s on 4 vCPUs (Intel Xeon).", "Our DFT code, HSE06 single point with band energies (5 atoms, 108 k-points, bands at 2 k-points): 11 s on 16 vCPUs (AMD EPYC).", "Our DFT code, r²SCAN single point with band energies (5 atoms, 216 k-points, bands at 4 k-points): 11 s on 4 vCPUs (Intel Xeon).", "Our DFT code, r²SCAN DFPT Γ-point phonons, permittivity and Born charges with their ground state (5 atoms, 100 k-points, further k-points of its own for the field's response): 63 s on 4 vCPUs (Intel Xeon).", "pydefect, finite-size charge corrections, 28 runs: 1 to 3 s each on 4 vCPUs, summing to 57 s.", "Its runs, timed or not, include those on the perfect crystal, and the semilocal search for the defect's structures."]}}